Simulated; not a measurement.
{"formula": "InSb", "space_group": "F-43m", "property": "lattice thermal conductivity", "of": {"temperature_K": 600}, "method": {"name": "the phonons' Boltzmann equation with three-phonon, four-phonon and isotope scattering, and wave-like tunnelling between branches, on forces from r²SCAN+rVV10", "program": "The DFT code, phono3py 4.13 and FourPhonon 1.3, with our own scripts for the force constants", "known_error": "In our test of r²SCAN near 300 K on 44 crystals that are bonded in three dimensions, it lay typically 13% above single crystals' measured values and 50% above polycrystals', and one in ten was off by a factor of 2."}, "notes": ["The conductivity is a mean over directions, for the perfect lattice as it is at 0 K, whether or not that survives to this temperature.", "The force constants were fitted to the forces in 76 randomly displaced supercells, without the long-range forces of Born charges, for which the crystal's gap in r²SCAN+rVV10 is too narrow.", "The strongest bonds set the cubic forces' share, which says little of a loosely held atom.", "The carriers' medians are weighted by the heat that each mode carries, and that of the free path needn't be the product of the other two. These medians follow whichever modes still carry the heat, so more scattering can raise them.", "Branches are counted from the lowest at each wavevector.", "The phonons' mesh has 9,261 wavevectors, and a listed mode's share of the heat is that of all its equivalent wavevectors together. The modes nearest Γ also stand for the longer waves that the mesh misses, so their shares, and those of the lowest frequencies, depend on the mesh. The four-phonon rates are sampled at random, so the lifetime and share of a mode that is scattered mostly that way can be far off.", "Tunnelling between branches is in the conductivity, and is left out of the shares of the heat and of the medians. Tunnelling isn't calculated again for any figure in grains, with one isotope or without four-phonon scattering.", "The grains' walls are taken to scatter every phonon.", "Wavevectors q are in the reciprocal axes of the conventional cell.", "The values leave out spin–orbit coupling.", "The remaining notes are on the crystal's structure and ground state.", "With spin–orbit coupling a gap in r²SCAN+rVV10 is usually too narrow, so it needn't be nearer the real one than the gap without."], "caution": "The crystal's structure or ground state is in some doubt; see the notes after the results.", "structure": {"cell": {"a": 6.522}, "sites": [["In", "4a", 0, 0, 0], ["Sb", "4c", 0.25, 0.25, 0.25]], "relaxed_in": "r²SCAN+rVV10", "starting_structure": "a measured one from the Crystallography Open Database"}, "values": {"conductivity_W_per_m_K": 6.4, "isotopically_pure_conductivity_W_per_m_K": 6.4, "conductivity_in_100_nm_grains_W_per_m_K": 3.1, "lattice_thermal_diffusivity_mm2_per_s": 5.4, "isochoric_heat_capacity_MJ_per_m3_K": 1.18, "heat_carriers": {"median_free_path_nm": 130, "median_speed_km_per_s": 2.0, "median_lifetime_ps": 54, "percent_of_heat_capacity_that_carries_half_the_heat": 0.88}, "frequency_below_which_heat_is_carried_cm-1": {"50%": 30, "90%": 68}, "percent_of_heat_by_frequency_cm-1": {"0 to 20": 31, "20 to 40": 36, "40 to 60": 21, "60 to 80": 4, "80 to 100": 2, "100 to 120": 3, "over 120": 3}, "percent_of_heat_by_branch": {"1": 23, "2": 31, "3": 44, "4": 2, "5": 0, "6": 0}, "modes_that_carry_the_most_heat": [{"branch": 3, "at": "q = (1/21, 1/21, 1/21)", "equivalent_wavevectors": 8, "frequency_cm-1": 16, "speed_km_per_s": 3.8, "lifetime_ps": 340, "percent_of_heat": 7.5}, {"branch": 3, "at": "q = (1/7, 1/21, 1/21)", "equivalent_wavevectors": 24, "frequency_cm-1": 29, "speed_km_per_s": 3.6, "lifetime_ps": 110, "percent_of_heat": 4.6}, {"branch": 3, "at": "q = (2/21, 0, 0)", "equivalent_wavevectors": 6, "frequency_cm-1": 16, "speed_km_per_s": 3.4, "lifetime_ps": 290, "percent_of_heat": 3.5}, {"branch": 3, "at": "q = (2/21, 2/21, 0)", "equivalent_wavevectors": 12, "frequency_cm-1": 25, "speed_km_per_s": 3.5, "lifetime_ps": 150, "percent_of_heat": 3.2}, {"branch": 2, "at": "q = (1/21, 1/21, 1/21)", "equivalent_wavevectors": 8, "frequency_cm-1": 7, "speed_km_per_s": 1.7, "lifetime_ps": 560, "percent_of_heat": 2.4}, {"branch": 1, "at": "q = (1/21, 1/21, 1/21)", "equivalent_wavevectors": 8, "frequency_cm-1": 7, "speed_km_per_s": 1.7, "lifetime_ps": 560, "percent_of_heat": 2.4}, {"branch": 1, "at": "q = (2/21, 0, 0)", "equivalent_wavevectors": 6, "frequency_cm-1": 10, "speed_km_per_s": 2.1, "lifetime_ps": 440, "percent_of_heat": 2.0}, {"branch": 2, "at": "q = (2/21, 0, 0)", "equivalent_wavevectors": 6, "frequency_cm-1": 10, "speed_km_per_s": 2.1, "lifetime_ps": 440, "percent_of_heat": 2.0}], "heat_capacity_weighted_anharmonic_linewidth_percent_of_frequency": 2.6, "that_linewidth_without_four_phonon_scattering_percent": 1.6, "cubic_forces_at_classical_thermal_displacements_percent_of_harmonic": 28, "four_phonon_percent_of_heat_carrying_phonons_scattering": 38, "tunnelling_percent_of_conductivity": 1}, "measured": ["The measured thermal conductivity of the lattice is 16.5 W/(m K) (quoted by Toberer et al., Journal of Materials Chemistry, 2011).", "Defects scatter too, so a real sample's value tends to lie below a perfect crystal's."], "ground_state": {"method": "r²SCAN+rVV10", "program": "dft", "energy_above_hull_meV_per_atom": 0, "magnetic_order": "none"}, "notes_on_the_results": {"notes": ["The conductivity would be 73% higher without four-phonon scattering, and 2% lower in the relaxation-time approximation.", "Our own correction for the longest sound waves, which phono3py's mesh samples poorly, gives 10% of the conductivity.", "A separate calculation of its harmonic spectrum, by frozen waves, found no imaginary mode at its own wavevectors.", "The remaining notes are on the crystal's structure and ground state.", "In r²SCAN+rVV10, a gap as narrow as this crystal's is often half the real one, or less."]}, "run_times": {"this_property": ["Drawing of randomly displaced supercells: 1 s on 4 vCPUs (Intel Xeon).", "r²SCAN+rVV10 single point, 30 runs: from 16 s (24 atoms, 12 k-points) to 65 s (30 atoms, 20 k-points) on 16 vCPUs (AMD EPYC), summing to 16 min.", "r²SCAN+rVV10 single point, 50 runs: from 45 s (16 atoms, 12 k-points) to 2.2 min (32 atoms, 4 k-points) on 4 vCPUs, summing to 66 min.", "phono3py and FourPhonon, phonon Boltzmann transport with three-phonon scattering and randomly sampled four-phonon processes, after a fit of force constants to given forces (2 atoms, 9,261 three-phonon q-points): 86 s on 16 vCPUs (Intel Xeon).", "Together these used 9.0 vCPU-hours."]}}